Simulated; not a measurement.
{"formula": "Ba4Fe3S6F4", "space_group": "Pnma", "property": "magnetic ground state among collinear orders", "method": {"name": "r²SCAN", "program": "dft", "known_error": "On insulators without a U in our tests, it told rightly whether a magnet has a net moment or is an antiferromagnet in 124 of 135, missed measured ordered moments by 0.4 μB on average, and gave an order to 9 of 22 that really have none. Its competing phases and elements may have used any of our builds. Put on one zero, their energies agreed within 0.13 meV per atom in nine of ten, but about one magnetic run in fifty ended in another state."}, "notes": ["The moments are spins alone, and a site's is that within a sphere whose radius is about 0.4 of its atom's shortest bond.", "A label such as Fe1 counts that element's sites, in the structure's order."], "caution": "Some of these results are doubtful; see the notes after them.", "values": {"magnetic_order": "antiferromagnetic", "kind_of_order_is_decided_in_this_method": true, "net_moment_μB_per_formula_unit": 0.0, "site_moments_μB": {"Fe1": [3.44, -3.44], "Fe2": [3.55, -3.55], "Fe3": [3.48, -3.48], "S1": [0.06, -0.06], "S2": [0.08, -0.08], "S3": [0.18, -0.18], "S4": [0.19, -0.19]}, "list_of_orders": [{"order": "the ground state's order (spins opposed in all of the Fe1–Fe2 pairs at 3.44 Å, none of the Fe2–Fe3 pairs at 3.68 Å, none of the Fe1–Fe2 pairs at 3.71 Å, all of the Fe1–Fe3 pairs at 4.66 Å and half of the Fe2–Fe3 pairs at 9.65 Å)", "energy_meV_per_magnetic_atom": -117}, {"order": "spins opposed in none of the Fe1–Fe2 pairs at 3.44 Å, all of the Fe2–Fe3 pairs at 3.68 Å, all of the Fe1–Fe2 pairs at 3.71 Å, all of the Fe1–Fe3 pairs at 4.66 Å and half of the Fe2–Fe3 pairs at 9.65 Å", "energy_meV_per_magnetic_atom": -114}, {"order": "spins opposed in none of the Fe1–Fe2 pairs at 3.44 Å, none of the Fe2–Fe3 pairs at 3.68 Å, all of the Fe1–Fe2 pairs at 3.71 Å, all of the Fe1–Fe3 pairs at 4.66 Å and half of the Fe2–Fe3 pairs at 9.65 Å", "energy_meV_per_magnetic_atom": -111}, {"order": "parallel spins", "energy_meV_per_magnetic_atom": 0}]}, "structure": {"cell": {"a": 12.307, "b": 19.195, "c": 6.117}, "sites": [["Ba", "8d", 0.0017, 0.0796, 0.2485], ["Ba", "8d", 0.2487, 0.0781, 0.7421], ["Fe", "4c", 0.0594, 0.25, 0.8942], ["Fe", "4c", 0.2039, 0.25, 0.3659], ["Fe", "4c", 0.4082, 0.25, 0.9116], ["S", "4c", 0.0204, 0.25, 0.2604], ["S", "4c", 0.2362, 0.25, 0.7465], ["S", "8d", 0.0109, 0.651, 0.2547], ["S", "8d", 0.2393, 0.648, 0.7388], ["F", "8d", 0.1236, -0.0009, 0.4959], ["F", "8d", 0.1237, 0.0009, 0.9953]], "relaxed_in": "r²SCAN", "starting_structure": "a measured one from the Crystallography Open Database"}, "ground_state": {"method": "r²SCAN", "program": "dft", "energy_above_hull_meV_per_atom": 1}, "notes_on_the_results": {"notes": ["By their coarse meshes of k-points, the list's energies can be several meV off.", "The crystal's relaxation moved far from the starting structure.", "An atom of Fe has a shortest bond of 2.35 Å, against 2.51 in the starting structure.", "Spins are parallel out to 2.64 Å, and opposed in all of the Fe1–Fe2 pairs at 3.39 Å and in none at 3.69 Å. The pairs that S bridges at over 140° are Fe–S–Fe at 4.64 Å (158°), all opposed.", "This is the lowest state found from 64 collinear starts. The list's distances and energies, per Fe, are from rougher runs with fewer k-points, on the structure relaxed from parallel spins. With the two compared states relaxed and with the full k-points, this state lies 126 meV per Fe below parallel spins. The list leaves out further states, from −100 up.", "Without a U, the gap in r²SCAN of a compound with moments on an open d shell can be several times too narrow."]}}